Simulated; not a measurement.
{"formula": "LaY2NpO8", "space_group": "P2/m", "property": "spin–orbit splittings at the band edges", "method": {"name": "r²SCAN with spin–orbit coupling", "program": "dft", "known_error": "In our tests on 11 semiconductors with no atom heavier than tellurium, r²SCAN's split-off energies were typically 5% under the measured ones (in Carrier and Wei, arXiv:cond-mat/0403409), while its gaps are usually too narrow, and its spin splittings have had only one test against measurement (Sakano et al., arXiv:1205.3005)."}, "notes": ["The bands, and so the gap, were made self-consistent with spin–orbit coupling, with no atom moved.", "The crystal has an inversion, which with time reversal keeps every level twofold, so no band's spins are split.", "Coordinates of k are in the reciprocal axes of the conventional cell.", "The remaining notes are on the crystal's structure and ground state.", "The ground state's two gaps alone don't show whether spin–orbit coupling has inverted the bands.", "Where empty 5f levels set the gap, that in r²SCAN can be far narrower than a hybrid functional's, and we haven't tested it against measurement."], "caution": "Some of these results are doubtful; see the notes after them.", "values": {"r²SCAN_gap_without_the_coupling_eV": 0.28, "r²SCAN_gap_with_the_coupling_eV": 0.2, "valence_top_at": "near k = (0.18, 0.5, −0.01)", "conduction_bottom_at": "zone-boundary point k = (0.5, 0.5, −0.5)", "valence_spin_splitting_meV": 0, "valence_spin_splitting_coefficient_α_eV_Å": 0, "conduction_spin_splitting_meV": 0, "conduction_spin_splitting_coefficient_α_eV_Å": 0}, "structure": {"cell": {"a": 3.926, "b": 7.501, "c": 5.4, "beta": 93.85}, "sites": [["La", "1a", 0, 0, 0], ["Y", "2l", 0.5, 0.245, 0.5], ["Np", "1b", 0, 0.5, 0], ["O", "2m", 0.4911, 0, 0.7372], ["O", "2n", 0.4562, 0.5, 0.2244], ["O", "4o", 0.0265, 0.2868, 0.7597]], "relaxed_in": "r²SCAN", "starting_structure": "a calculated one from the Alexandria database"}, "ground_state": {"method": "r²SCAN", "program": "dft", "energy_above_hull_meV_per_atom": 64, "magnetic_order": "none"}, "notes_on_the_results": {"notes": ["In so narrow a gap the coupling may have inverted the bands, which this calculation doesn't check.", "Without the coupling, neither edge is a threefold level that lies clear of the other bands, so no split-off energy is given."]}, "run_times": {"this_property": ["r²SCAN+SOC single point with band energies (12 atoms, 108 k-points, with a search for the band edges over many further k-points): 4.1 min on 16 vCPUs (Intel Xeon)."]}}